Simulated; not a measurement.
{"material": "amorphous Mg₁O₀.₈₆N₀.₁ on monolayer WS₂", "family": "amorphous insulators on monolayer channels", "design": {"channel": "WS2", "host": "Mg", "guest": null, "share": 0.2, "nitrogen": 0.1}, "what": "one periodic stack of amorphous Mg₁O₀.₈₆N₀.₁ and monolayer WS₂, with two interfaces", "formula": "Mg76W12H8N8O68S24", "method": "A stack is periodic, with one perfect trigonal prismatic sheet of 12 formula units between the two faces of a film of the insulator. The film was melted and quenched alone by the learned potential PET-MAD, with every mass set to 25 u, and four hydrogens on each face, which extra anions balance (two H₂O in an oxide). Restraints kept it within 21 Å, the anions apart, and each hydrogen on an anion near its face. That potential, with D3's dispersion, laid the sheet on the film and set the stack's height. Then r²SCAN+rVV10 relaxed its atoms for up to about eight steps at Γ, and r²SCAN at one other k-point lined up the sheet and the film's middle by the potentials at their atoms. The insulator's edges are medians over 6 cells of the glass alone, which PET-MAD quenched and r²SCAN relaxed. They are from PBE0 with 1/ε∞ of exact exchange, in one snapshot of PET-MAD's zero-point and 300 K vibrations. The sheet is cut from the 2H crystal, as r²SCAN+rVV10 relaxes that. Its edges are the free sheet's in HSE06, each moved as spin–orbit coupling moves r²SCAN's. The code is our DFT code, but for the crystal, the spin–orbit shifts and the glass's ε∞, which are VASP's.", "check_against_measurements": {"summary": "This method failed its check, against 20 barriers for holes by photoemission on MoS₂ and WS₂ of one or more layers. A change of insulator was 1.31 eV off (root mean square), where 0.5 was allowed and predicting no change gives 1.28. The values were 1.0 eV off, and the worst, one each of TiO₂ and ZnO, 2.5 eV. Three changes of channel on silica were 0.95 eV off, against 0.57. Six conduction edges by internal photoemission were from 0.4 eV too low to 1.4 eV too high. These figures are from before hydrogen was tethered to the anions in the melt. The channel's gap, which the barrier for electrons subtracts, is unchecked, as are the density, the permittivity and the bonds.", "properties": {}}, "caveats": ["The barriers rest on the dipoles of the film's faces, which the potential and the assumed amount of hydrogen set, and the standard errors leave that out. The potential feels no long-range field, and nothing keeps a film unpolarised. So a stack's barriers are for the film's middle, between faces whose own can differ by 2 eV. An insulator that is grown on a sheet may meet it quite differently, and its screening of the sheet's gap isn't included.", "A stack has a gap if r²SCAN gives it over 0.3 eV at its one k-point. The others are averaged in, and the mean is unsound if they are the majority.", "By our own rule, a cell is partly crystallised if its cations' strongest Bragg peak is over half a perfect crystal's. Glassy ones have 0.15 to 0.4 of it, and some lie between.", "The hybrid's gaps of these glasses can miss those of real films by about 2 eV either way. Silica's is 9.9 eV against a measured 8.9 (Afanas'ev and Stesmans, 2000).", "The quick quench leaves defects in some films, such as molecules of water, or silicon with under four anions."], "this_stack": {"electron_barrier_ev": 2.179, "hole_barrier_ev": -0.083, "r2scan_gap_at_one_k_point_ev": 0.274}, "mean_of_all_stacks": {"electron_barrier_ev": 2.098, "hole_barrier_ev": -0.003, "percent_with_a_gap": 56.25}, "partly_crystallised": false, "strongest_bragg_peak_of_the_cations": 0.178, "closest_pair_across_without_hydrogen": {"atoms": "S–Mg", "angstrom": 2.69}, "hydrogens_on_no_anion": 0, "oxygens_with_two_or_more_hydrogens": 0, "quench_ps": 15.3, "structure_from_learned_potential": {"lattice_angstrom": [[10.97, 0.0, 0.0], [-5.485, 9.5, 0.0], [0.0, 0.0, 25.52]], "sites_fractional": [["W", 0.1041, 0.6301, 0.0609], ["S", 0.7711, 0.2971, 0.9994], ["S", 0.7708, 0.2963, 0.1223], ["W", 0.2697, 0.9625, 0.0607], ["S", 0.9372, 0.6292, 0.0004], ["S", 0.9378, 0.6302, 0.1226], ["W", 0.1033, 0.1291, 0.0607], ["S", 0.7699, 0.7964, 0.0003], ["S", 0.77, 0.7958, 0.1224], ["W", 0.2706, 0.4638, 0.0599], ["S", 0.9361, 0.1282, 0.9994], ["S", 0.9357, 0.129, 0.1216], ["W", 0.4374, 0.797, 0.0612], ["S", 0.1039, 0.4634, 0.999], ["S", 0.1048, 0.4635, 0.1212], ["W", 0.4367, 0.2961, 0.0604], ["S", 0.1039, 0.9632, 0.9998], ["S", 0.1047, 0.9641, 0.1223], ["W", 0.603, 0.6317, 0.0611], ["S", 0.2705, 0.2963, 0.9988], ["S", 0.2697, 0.2974, 0.1212], ["W", 0.7695, 0.9621, 0.0611], ["S", 0.4381, 0.6323, 0.9995], ["S", 0.4352, 0.6287, 0.122], ["W", 0.605, 0.1296, 0.0605], ["S", 0.2705, 0.7964, 0.9997], ["S", 0.2701, 0.7963, 0.122], ["W", 0.7723, 0.4632, 0.0614], ["S", 0.4363, 0.1287, 0.9993], ["S", 0.4376, 0.1283, 0.1208], ["W", 0.9377, 0.797, 0.0614], ["S", 0.6057, 0.4656, 0.001], ["S", 0.6052, 0.4655, 0.1211], ["W", 0.9369, 0.2963, 0.0606], ["S", 0.6039, 0.9626, 0.9994], ["S", 0.6042, 0.9634, 0.1227], ["O", 0.9138, 0.3087, 0.5572], ["Mg", 0.8163, 0.1077, 0.4258], ["Mg", 0.5372, 0.4503, 0.8422], ["O", 0.2901, 0.852, 0.3749], ["O", 0.7106, 0.9634, 0.752], ["Mg", 0.7511, 0.7279, 0.249], ["O", 0.9503, 0.9232, 0.7906], ["O", 0.9796, 0.0445, 0.568], ["Mg", 0.3396, 0.5322, 0.3319], ["Mg", 0.3445, 0.9359, 0.806], ["O", 0.6509, 0.3996, 0.7957], ["Mg", 0.2674, 0.9626, 0.69], ["O", 0.0129, 0.6977, 0.7771], ["O", 0.4179, 0.8057, 0.8245], ["N", 0.7014, 0.5499, 0.2889], ["O", 0.0811, 0.2288, 0.7601], ["N", 0.1116, 0.5939, 0.4696], ["Mg", 0.6613, 0.5896, 0.5397], ["Mg", 0.5466, 0.8215, 0.3738], ["O", 0.1407, 0.3158, 0.474], ["O", 0.0817, 0.7943, 0.6772], ["O", 0.4001, 0.9206, 0.2411], ["O", 0.407, 0.3669, 0.7133], ["Mg", 0.3414, 0.232, 0.3338], ["Mg", 0.5414, 0.1046, 0.6355], ["Mg", 0.5002, 0.2962, 0.5442], ["Mg", 0.5814, 0.9145, 0.6914], ["N", 0.0544, 0.2759, 0.2389], ["Mg", 0.1139, 0.3035, 0.397], ["Mg", 0.4866, 0.2458, 0.7506], ["O", 0.7, 0.8708, 0.8558], ["Mg", 0.275, 0.8954, 0.5927], ["O", 0.8425, 0.2977, 0.4457], ["Mg", 0.1454, 0.207, 0.5369], ["O", 0.6958, 0.4373, 0.5079], ["O", 0.9353, 0.1715, 0.357], ["O", 0.5142, 0.613, 0.7941], ["Mg", 0.2538, 0.6662, 0.408], ["Mg", 0.3996, 0.1424, 0.8701], ["Mg", 0.3295, 0.6808, 0.6532], ["Mg", 0.8165, 0.3297, 0.6776], ["Mg", 0.0949, 0.815, 0.3815], ["Mg", 0.853, 0.8262, 0.4125], ["O", 0.9482, 0.2553, 0.666], ["O", 0.8321, 0.2259, 0.8522], ["Mg", 0.7659, 0.5568, 0.4454], ["Mg", 0.5154, 0.702, 0.8682], ["O", 0.2148, 0.3377, 0.5999], ["O", 0.4387, 0.7595, 0.4465], ["Mg", 0.5786, 0.8296, 0.5854], ["Mg", 0.2285, 0.2537, 0.2409], ["O", 0.1212, 0.5726, 0.6372], ["Mg", 0.8591, 0.9728, 0.3247], ["Mg", 0.8791, 0.0869, 0.2269], ["O", 0.2214, 0.9672, 0.8544], ["O", 0.9053, 0.0036, 0.4509], ["O", 0.0825, 0.7529, 0.2981], ["Mg", 0.6196, 0.5786, 0.3566], ["O", 0.47, 0.5055, 0.5068], ["Mg", 0.8963, 0.0805, 0.63], ["O", 0.5651, 0.6819, 0.2291], ["Mg", 0.2866, 0.3597, 0.7731], ["Mg", 0.0661, 0.3872, 0.61], ["N", 0.9102, 0.7867, 0.8958], ["Mg", 0.3482, 0.3595, 0.4544], ["O", 0.4117, 0.7317, 0.3156], ["Mg", 0.0672, 0.3804, 0.7217], ["Mg", 0.6597, 0.3645, 0.3261], ["N", 0.8492, 0.3781, 0.3248], ["O", 0.6052, 0.1978, 0.5673], ["Mg", 0.4118, 0.1121, 0.2523], ["Mg", 0.1001, 0.7623, 0.4982], ["Mg", 0.618, 0.9765, 0.82], ["Mg", 0.0375, 0.8075, 0.8369], ["O", 0.7192, 0.7622, 0.5793], ["O", 0.5385, 0.7239, 0.6702], ["N", 0.4003, 0.9022, 0.6577], ["Mg", 0.6548, 0.286, 0.4468], ["O", 0.8206, 0.4788, 0.6261], ["O", 0.1229, 0.9122, 0.4518], ["Mg", 0.7376, 0.7658, 0.6554], ["O", 0.6105, 0.2574, 0.688], ["Mg", 0.0113, 0.3517, 0.305], ["O", 0.3019, 0.0567, 0.7552], ["Mg", 0.1665, 0.0878, 0.8096], ["Mg", 0.9034, 0.963, 0.8709], ["Mg", 0.5438, 0.8342, 0.2563], ["Mg", 0.324, 0.6224, 0.794], ["Mg", 0.7846, 0.3831, 0.561], ["Mg", 0.8214, 0.5324, 0.7604], ["O", 0.7404, 0.7095, 0.4719], ["O", 0.528, 0.0974, 0.8262], ["Mg", 0.9185, 0.0505, 0.7384], ["O", 0.7064, 0.7929, 0.3618], ["O", 0.356, 0.3931, 0.2928], ["O", 0.2424, 0.5719, 0.7259], ["O", 0.9218, 0.9455, 0.6744], ["Mg", 0.5267, 0.5761, 0.7194], ["O", 0.4597, 0.5184, 0.8968], ["Mg", 0.6484, 0.449, 0.661], ["O", 0.2365, 0.0972, 0.275], ["O", 0.0047, 0.9301, 0.3589], ["Mg", 0.7355, 0.1245, 0.5574], ["O", 0.2639, 0.071, 0.627], ["Mg", 0.9526, 0.8059, 0.7265], ["Mg", 0.4589, 0.0386, 0.379], ["O", 0.664, 0.9558, 0.517], ["O", 0.4931, 0.1736, 0.3227], ["O", 0.325, 0.8825, 0.5199], ["Mg", 0.0895, 0.0546, 0.4216], ["Mg", 0.5378, 0.6546, 0.4565], ["Mg", 0.0018, 0.6501, 0.6212], ["Mg", 0.271, 0.3543, 0.8839], ["Mg", 0.015, 0.3884, 0.4915], ["Mg", 0.9513, 0.4678, 0.3968], ["O", 0.6335, 0.0252, 0.3862], ["N", 0.9141, 0.9249, 0.2462], ["Mg", 0.3064, 0.0366, 0.4832], ["Mg", 0.2744, 0.7925, 0.3015], ["O", 0.0733, 0.1543, 0.8706], ["O", 0.2112, 0.443, 0.8293], ["O", 0.3854, 0.6703, 0.5756], ["O", 0.1502, 0.4817, 0.3619], ["Mg", 0.0932, 0.6347, 0.7184], ["Mg", 0.7468, 0.1585, 0.3279], ["Mg", 0.6864, 0.2807, 0.8409], ["Mg", 0.3899, 0.496, 0.5747], ["Mg", 0.5211, 0.4886, 0.2473], ["Mg", 0.3268, 0.2734, 0.6436], ["O", 0.3495, 0.2721, 0.8282], ["O", 0.9288, 0.441, 0.7359], ["O", 0.9164, 0.6382, 0.3942], ["Mg", 0.0709, 0.9234, 0.2878], ["O", 0.5126, 0.4204, 0.6039], ["O", 0.2427, 0.2271, 0.3955], ["Mg", 0.0269, 0.2751, 0.8299], ["O", 0.4464, 0.5407, 0.3948], ["Mg", 0.0529, 0.9446, 0.6136], ["Mg", 0.508, 0.949, 0.478], ["Mg", 0.825, 0.907, 0.5192], ["O", 0.6273, 0.415, 0.3987], ["O", 0.4876, 0.1067, 0.4507], ["Mg", 0.8977, 0.5871, 0.3098], ["Mg", 0.7135, 0.7931, 0.7841], ["O", 0.692, 0.0203, 0.6256], ["Mg", 0.2996, 0.6868, 0.5121], ["N", 0.7411, 0.6392, 0.7134], ["O", 0.3166, 0.2055, 0.5101], ["O", 0.067, 0.7994, 0.57], ["O", 0.7203, 0.0121, 0.2765], ["O", 0.4472, 0.2923, 0.2174], ["O", 0.5743, 0.3144, 0.8944], ["H", 0.482, 0.3, 0.1823], ["H", 0.9688, 0.9334, 0.2126], ["H", 0.0658, 0.344, 0.2095], ["H", 0.3552, 0.883, 0.2076], ["H", 0.9627, 0.7915, 0.929], ["H", 0.8106, 0.7079, 0.9024], ["H", 0.5915, 0.354, 0.929], ["H", 0.8297, 0.2016, 0.8887]]}, "structure_after_r2scan": {"lattice_angstrom": [[10.97, 0.0, 0.0], [-5.485, 9.5, 0.0], [0.0, 0.0, 25.52]], "sites_fractional": [["W", 0.0711, 0.6266, 0.062], ["S", 0.7386, 0.2943, 0.001], ["S", 0.7382, 0.2925, 0.1239], ["W", 0.238, 0.9603, 0.0613], ["S", 0.9031, 0.6244, 0.0016], ["S", 0.905, 0.6282, 0.124], ["W", 0.0722, 0.1272, 0.0615], ["S", 0.7374, 0.7932, 0.9997], ["S", 0.7377, 0.7938, 0.1238], ["W", 0.2394, 0.462, 0.0616], ["S", 0.9046, 0.1271, 0.0001], ["S", 0.9038, 0.125, 0.1224], ["W", 0.404, 0.793, 0.0619], ["S", 0.0712, 0.4602, 0.0002], ["S", 0.0724, 0.4612, 0.1231], ["W", 0.4058, 0.2942, 0.0618], ["S", 0.0718, 0.961, 0.0002], ["S", 0.0718, 0.9605, 0.1229], ["W", 0.5712, 0.6294, 0.0619], ["S", 0.2396, 0.2949, 1.0], ["S", 0.2393, 0.294, 0.1233], ["W", 0.7372, 0.9586, 0.0613], ["S", 0.4054, 0.6288, 0.9999], ["S", 0.4047, 0.6277, 0.1239], ["W", 0.5713, 0.1268, 0.0619], ["S", 0.2371, 0.7928, 0.0], ["S", 0.2373, 0.7938, 0.123], ["W", 0.7375, 0.4601, 0.0632], ["S", 0.4047, 0.1265, 0.0], ["S", 0.4037, 0.1259, 0.123], ["W", 0.9038, 0.7939, 0.0617], ["S", 0.5728, 0.4631, 0.0014], ["S", 0.57, 0.4633, 0.1233], ["W", 0.9051, 0.2941, 0.0621], ["S", 0.5707, 0.9598, 0.0], ["S", 0.5717, 0.9594, 0.1232], ["O", 0.9189, 0.3051, 0.5565], ["Mg", 0.8257, 0.1084, 0.4237], ["Mg", 0.5376, 0.4513, 0.8422], ["O", 0.2997, 0.8459, 0.3734], ["O", 0.7107, 0.9607, 0.7533], ["Mg", 0.7562, 0.7513, 0.2667], ["O", 0.9505, 0.9217, 0.7916], ["O", 0.981, 0.0377, 0.5676], ["Mg", 0.3624, 0.5422, 0.324], ["Mg", 0.344, 0.934, 0.8076], ["O", 0.6526, 0.398, 0.7978], ["Mg", 0.2699, 0.9614, 0.6911], ["O", 0.0161, 0.6969, 0.7773], ["O", 0.4183, 0.8038, 0.8268], ["N", 0.7162, 0.5566, 0.2883], ["O", 0.0827, 0.2257, 0.7621], ["N", 0.1124, 0.5891, 0.4668], ["Mg", 0.662, 0.5848, 0.5394], ["Mg", 0.5689, 0.8108, 0.3656], ["O", 0.1431, 0.3064, 0.4729], ["O", 0.0832, 0.7933, 0.6766], ["O", 0.3996, 0.9191, 0.2373], ["O", 0.4089, 0.3649, 0.7141], ["Mg", 0.3582, 0.2354, 0.3309], ["Mg", 0.5456, 0.0999, 0.6366], ["Mg", 0.504, 0.2886, 0.5468], ["Mg", 0.5834, 0.9098, 0.6919], ["N", 0.056, 0.2868, 0.2364], ["Mg", 0.13, 0.3122, 0.3949], ["Mg", 0.4899, 0.2457, 0.7503], ["O", 0.701, 0.8709, 0.8574], ["Mg", 0.2761, 0.8899, 0.5944], ["O", 0.8454, 0.2957, 0.4443], ["Mg", 0.1465, 0.1999, 0.5383], ["O", 0.6979, 0.4337, 0.5079], ["O", 0.9518, 0.1825, 0.3543], ["O", 0.5169, 0.6102, 0.7961], ["Mg", 0.2658, 0.6637, 0.4072], ["Mg", 0.3977, 0.1435, 0.8695], ["Mg", 0.3332, 0.6773, 0.6538], ["Mg", 0.8194, 0.3266, 0.678], ["Mg", 0.111, 0.8201, 0.3807], ["Mg", 0.8729, 0.8251, 0.4087], ["O", 0.951, 0.2499, 0.6665], ["O", 0.834, 0.2281, 0.8544], ["Mg", 0.7718, 0.5575, 0.4468], ["Mg", 0.5165, 0.7011, 0.8689], ["O", 0.2179, 0.3341, 0.5993], ["O", 0.4373, 0.7537, 0.451], ["Mg", 0.583, 0.8248, 0.5854], ["Mg", 0.2185, 0.2537, 0.2435], ["O", 0.1235, 0.5688, 0.6393], ["Mg", 0.9021, 0.9955, 0.3264], ["Mg", 0.8824, 0.096, 0.2271], ["O", 0.2194, 0.9674, 0.8553], ["O", 0.9138, 0.0006, 0.4466], ["O", 0.0946, 0.7569, 0.2953], ["Mg", 0.6465, 0.5857, 0.3573], ["O", 0.4706, 0.5019, 0.5049], ["Mg", 0.8982, 0.0753, 0.6296], ["O", 0.585, 0.6924, 0.2256], ["Mg", 0.2887, 0.3645, 0.7727], ["Mg", 0.0694, 0.3844, 0.6104], ["N", 0.9069, 0.7859, 0.8961], ["Mg", 0.3475, 0.3449, 0.4592], ["O", 0.4286, 0.7401, 0.3077], ["Mg", 0.0688, 0.3764, 0.7215], ["Mg", 0.6695, 0.3669, 0.3245], ["N", 0.8611, 0.3858, 0.3255], ["O", 0.6097, 0.1933, 0.5681], ["Mg", 0.4376, 0.1166, 0.2518], ["Mg", 0.1049, 0.76, 0.4977], ["Mg", 0.6179, 0.9749, 0.8205], ["Mg", 0.0357, 0.8086, 0.8363], ["O", 0.7224, 0.7568, 0.5785], ["O", 0.5425, 0.7207, 0.6703], ["N", 0.4015, 0.898, 0.6597], ["Mg", 0.6572, 0.2835, 0.446], ["O", 0.8239, 0.4727, 0.6258], ["O", 0.1346, 0.9138, 0.4515], ["Mg", 0.74, 0.7607, 0.655], ["O", 0.6133, 0.2552, 0.6886], ["Mg", 0.0238, 0.3634, 0.3054], ["O", 0.3053, 0.0568, 0.7565], ["Mg", 0.1676, 0.0899, 0.8081], ["Mg", 0.9056, 0.9651, 0.8704], ["Mg", 0.549, 0.844, 0.2481], ["Mg", 0.3248, 0.6227, 0.7949], ["Mg", 0.7892, 0.3796, 0.5604], ["Mg", 0.8231, 0.5291, 0.7613], ["O", 0.7436, 0.7105, 0.4689], ["O", 0.5279, 0.0954, 0.829], ["Mg", 0.9184, 0.0497, 0.7381], ["O", 0.7447, 0.8064, 0.3478], ["O", 0.3736, 0.3952, 0.285], ["O", 0.2477, 0.5623, 0.7267], ["O", 0.9223, 0.9417, 0.675], ["Mg", 0.5313, 0.5743, 0.7201], ["O", 0.4604, 0.5168, 0.9001], ["Mg", 0.6536, 0.448, 0.6607], ["O", 0.2591, 0.1087, 0.2668], ["O", 0.0405, 0.9487, 0.3572], ["Mg", 0.7395, 0.1202, 0.5576], ["O", 0.2656, 0.0687, 0.6275], ["Mg", 0.953, 0.8025, 0.7262], ["Mg", 0.4723, 0.0283, 0.3783], ["O", 0.6715, 0.9525, 0.5172], ["O", 0.5051, 0.1709, 0.3247], ["O", 0.3283, 0.8784, 0.5218], ["Mg", 0.1077, 0.0629, 0.4227], ["Mg", 0.5404, 0.6549, 0.4564], ["Mg", 0.0031, 0.6451, 0.6216], ["Mg", 0.2696, 0.353, 0.8837], ["Mg", 0.0182, 0.3831, 0.4903], ["Mg", 0.9548, 0.4748, 0.3988], ["O", 0.6469, 0.0154, 0.3821], ["N", 0.9303, 0.9439, 0.2494], ["Mg", 0.3167, 0.0318, 0.4841], ["Mg", 0.284, 0.7901, 0.2997], ["O", 0.0724, 0.1571, 0.8731], ["O", 0.2124, 0.4451, 0.8311], ["O", 0.3876, 0.6662, 0.5762], ["O", 0.1753, 0.4884, 0.3578], ["Mg", 0.0967, 0.6326, 0.7185], ["Mg", 0.7537, 0.1605, 0.3253], ["Mg", 0.686, 0.2789, 0.8439], ["Mg", 0.393, 0.4932, 0.5743], ["Mg", 0.5475, 0.4932, 0.2415], ["Mg", 0.3299, 0.2712, 0.6442], ["O", 0.3492, 0.2742, 0.8289], ["O", 0.9315, 0.4378, 0.7366], ["O", 0.9197, 0.6519, 0.3941], ["Mg", 0.0936, 0.9321, 0.284], ["O", 0.5163, 0.4185, 0.6035], ["O", 0.2626, 0.2398, 0.3934], ["Mg", 0.0272, 0.2778, 0.8307], ["O", 0.4866, 0.5926, 0.3847], ["Mg", 0.0543, 0.9379, 0.614], ["Mg", 0.5125, 0.9415, 0.48], ["Mg", 0.8294, 0.9031, 0.5165], ["O", 0.6361, 0.4176, 0.3982], ["O", 0.4962, 0.0991, 0.4497], ["Mg", 0.9102, 0.5922, 0.3071], ["Mg", 0.7169, 0.7931, 0.7856], ["O", 0.6947, 0.0163, 0.626], ["Mg", 0.3007, 0.6823, 0.5125], ["N", 0.7437, 0.6337, 0.7132], ["O", 0.3202, 0.1978, 0.5111], ["O", 0.0678, 0.7925, 0.5695], ["O", 0.7137, 0.0288, 0.2669], ["O", 0.5373, 0.3037, 0.2191], ["O", 0.5707, 0.3102, 0.8975], ["H", 0.6282, 0.3314, 0.2041], ["H", 0.969, 0.9395, 0.2135], ["H", 0.0721, 0.3617, 0.2093], ["H", 0.3399, 0.8838, 0.2067], ["H", 0.9596, 0.7842, 0.9284], ["H", 0.8061, 0.708, 0.9018], ["H", 0.5832, 0.3589, 0.93], ["H", 0.8323, 0.1972, 0.89]]}, "definitions": "The barrier for holes is the channel's valence edge less the insulator's, and that for electrons is the insulator's conduction edge less the channel's. By our own rule, the glass's valence edge passes over one filled level for every 20 anions, which in oxides usually puts it 0.2 to 0.7 eV under the highest, and with nitrogen can put it further. Its conduction edge passes over up to as many empty levels that are spread over fewer than ten atoms.", "run_times": ["r²SCAN and HSE06 on the channel in our DFT code, 2 runs (3 to 12 atoms): 22 to 28 s each on 16 vCPUs (AMD EPYC, Intel Xeon).", "melt, quench and vibrations of the glass with PET-MAD, 6 runs (133 atoms): 2,557 to 3,021 s each on 4 vCPUs (AMD EPYC).", "r²SCAN relaxation of the glass in our DFT code, 6 runs (133 atoms): 213 to 528 s each on 16 vCPUs (AMD EPYC).", "levels of the glass in our DFT code, once with HSE06 and twice with dielectric-dependent PBE0, 6 runs (133 atoms): 305 to 602 s each on 16 vCPUs (AMD EPYC).", "melt and quench of the film with PET-MAD, 16 runs (160 atoms): 2,472 to 3,070 s each on 4 vCPUs (AMD EPYC).", "relaxation of the sheet on the film with PET-MAD and D3, 16 runs (196 atoms): 416 to 879 s each on 4 vCPUs (AMD EPYC).", "r²SCAN+rVV10 relaxation of the stack in our DFT code, 16 runs (196 atoms): 78 to 167 s each on 16 vCPUs (AMD EPYC, Intel Xeon)."]}